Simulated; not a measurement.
{"formula": "La3Te4", "space_group": "I-43d", "property": "relaxed structure and ground state", "method": {"name": "BEEF-vdW", "program": "VASP 6.6.1", "in_general": "The crystal is relaxed with density functional theory in VASP, a plane-wave PAW code, using BEEF-vdW, a nonlocal van der Waals functional that was trained on molecules, solids and surfaces, with spin. DFT starts from a learned potential's guess (PET-MAD or PET-OMat) where that lies near the starting structure, and from the starting structure too where the guess goes far. A few collinear magnetic orders are tried wherever a moment survives, and the relaxation keeps the starting symmetry unless such an order lowers it. All this is at 0 K, for perfectly ordered crystals, without zero-point energy, spin–orbit coupling or a Hubbard U. VASP gives the energies, forces and stresses, and our own optimiser moves the atoms and the cell, with the stress corrected for the finite cutoff."}, "values": {"volume_Å3_per_atom": 33.22, "density_g_per_cm3": 6.62, "formation_energy_eV_per_atom": -1.594, "band_gap_eV": 0.0, "magnetic_order": "none"}, "structure": {"cell": {"a": 9.762}, "sites": [["La", "12a", 0.375, 0, 0.25], ["Te", "16c", 0.0749, 0.0749, 0.0749]], "relaxed_in": "BEEF-vdW", "starting_structure": "a measured one from the Crystallography Open Database", "before_relaxation": {"space_group": "I-43d", "cell": {"a": 9.619}, "sites": [["La", "12a", 0.375, 0, 0.25], ["Te", "16c", 0.083, 0.083, 0.083]]}}, "measured": ["Measured at an unlisted temperature: a = 9.619 Å (Inorganic Materials (USSR) 1, 943, 1965; COD 1537887). The relaxed volume is 4.5% larger. In the measured cell, the relaxed fractional coordinates put every atom within 0.14 Å of its measured place."], "notes_on_the_results": {"notes": ["Relaxed La₃Te₄: space group I-43d, 14 atoms in the primitive cell, 33.22 Å³ per atom, 6.62 g/cm³", "Neighbours: La has 8 Te (4 at 3.29 and 4 at 3.47 Å). Te has 6 La (3 at 3.29 and 3 at 3.47 Å).", "DFT ends in this structure both from the starting structure and from a learned potential's guess.", "Formation energy: −1.594 eV per atom, from double hcp La (space group P6_3/mmc) and trigonal Te (space group P3_121).", "Magnetism: no moments.", "This is the lowest state found from two collinear starts. On the structure relaxed from parallel spins, rougher runs with fewer k-points give the states these energies in meV per La: parallel, −2.5; no moments, 0. With each relaxed and with the full k-points, none of them keeps its moments.", "Band gap (BEEF-vdW): none, so it is a metal. The density of states at the Fermi level, averaged over about 0.1 eV, is 1.19 per eV per atom."]}, "run_times": {"this_calculation": ["VASP, BEEF-vdW single point, 7 runs (14 atoms): from 46 s (4×4×4 k-mesh, light settings) to 6.3 min (5×5×5 k-mesh, spin-polarised) on 16 vCPUs, summing to 18 min.", "The learned potential PET-OMat, finite-difference Hessian to precondition DFT's relaxation, 2 runs (14 atoms): 7 to 9 s each on 4 vCPUs (Intel Xeon).", "VASP, BEEF-vdW relaxation, 2 runs (14 atoms): 4.8 min (4×4×4 k-mesh, 3 steps) and 5.2 min (3×3×3 k-mesh, 4 steps) on 16 vCPUs (AMD EPYC).", "VASP, BEEF-vdW single point with band energies (14 atoms, 5×5×5 k-mesh, bands at 32 k-points): 6.0 min on 16 vCPUs (Intel Xeon).", "Together these used 9.1 vCPU-hours."]}}